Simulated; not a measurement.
{"formula": "Be(H2PO2)2", "space_group": "P4_12_12", "property": "point defect", "of": {"defect": "O vacancy", "site": ["O", "8b", 0.0617, 0.7113, 0.9715]}, "method": {"name": "DD-RSH-CAM supercell at one k-point, with the atoms held where r²SCAN+rVV10 left them after a search in PBEsol, and corrected for its size", "program": "VASP 6.6.1, with our DFT code for the band gap and the permittivities, and pydefect 0.10.1 for the correction", "known_error": "Seven anion vacancies' levels were 0.2 eV from measured ones on average."}, "notes": ["Charges from +2 to −2 were calculated, in a supercell of 176 atoms whose images lie 10.0 Å apart. There, at one mean-value k-point, away from Γ, VASP relaxed 15 defect structures with PBEsol, and then, with r²SCAN+rVV10, the best at each charge that the defect held. A relaxation stops, often at its first step in the second functional, once it is predicted to gain under 4 meV more in the first or 8 meV in the second, and that gain is counted. One that runs out of steps may have up to 50 meV left. The size correction (after Kumagai and Oba) uses a static permittivity of 3.9 to 4.2 by axis. Of two sites it is on the one that is lowest at a charge of +2, by 0.04 eV in PBEsol. Its other charges were started only there, and on another site its levels may differ.", "Only the nearest neighbours are listed, so longer bonds may be left out.", "In our tests on nine oxides of Zn, Cd or main-group metals, DD-RSH-CAM's gap was always wider than the measured one, by 0.7 eV on average. So this gap may be too wide, and levels may lie nearer one edge or both than is given.", "The remaining notes are on the crystal's structure and ground state.", "The gap in r²SCAN+rVV10 is typically 20 to 30% too narrow, by our tests."], "caution": "Some of these results are doubtful; see the notes after them.", "values": {"host_band_gap_eV": 10.26, "stable_charges": null, "transition_levels": [{"charges": "+2/0", "above_valence_band_eV": 4.49, "below_conduction_band_eV": 5.78}, {"charges": "0/-2", "above_valence_band_eV": null, "below_conduction_band_eV": null}]}, "structure": {"cell": {"a": 4.998, "c": 19.024}, "sites": [["Be", "4a", 0.01, 0.01, 0], ["H", "8b", 0.0075, 0.1623, 0.1851], ["H", "8b", 0.018, 0.4378, 0.3543], ["P", "8b", 0.0036, 0.4411, 0.1752], ["O", "8b", 0.0565, 0.2197, 0.9362], ["O", "8b", 0.0617, 0.7113, 0.9715]], "relaxed_in": "r²SCAN+rVV10", "starting_structure": "a measured one from the Crystallography Open Database"}, "ground_state": {"method": "r²SCAN+rVV10", "program": "our DFT code", "energy_above_hull_meV_per_atom": 32, "magnetic_order": "none"}, "notes_on_the_results": {"notes": ["VASP then ran DD-RSH-CAM on five of the defect's structures and on the perfect cell, with the atoms held. Those are the states that were stable in r²SCAN or might become so, and the hybrid hasn't tested any other charge. The valence-band top is the perfect cell's highest level, moved by r²SCAN's step from its k-point to the true top, and the gap of 10.3 eV is DD-RSH-CAM's by our DFT code. DD-RSH-CAM's share of exact exchange falls from 100% at short range to 41% at long range, which is the inverse of the crystal's electronic permittivity, and is half way between at 0.4 Å.", "The study in r²SCAN has these doubts. At a charge of −2, but for the move of the conduction-band bottom to HSE06's, electrons are bound hardly more deeply than in the perfect crystal, if at all, and may lie on the host. So that charge isn't counted. Whether a charge more negative than 0 is stable isn't known, since that turns on an energy that this method can't give. The hybrid ran only on its structures, so a level beside a charge of −2 isn't settled here either.", "As the Fermi level rises through the gap, the defect's charge seems to go from +2 to 0, then −2. (+2/0) lies 4.49 eV above the valence-band top and 5.78 eV below the conduction-band bottom. It takes more than one electron at once (negative U), and there the charge +1 lies 0.84 eV higher. (0/−2) isn't settled, and came out 8.78 eV above the valence-band top and 1.48 eV below the conduction-band bottom. It takes more than one electron at once (negative U), and there the charge −1 lies 0.33 eV higher.", "Counting from the valence-band top, the study from r²SCAN+rVV10's energies, in HSE06's gap of 7.5 eV, has (+2/0) at 2.55 eV; (0/−2) at 6.63 eV. That puts (+2/0) 4.97 eV and (0/−2) 0.89 eV below HSE06's conduction-band bottom. Not all of that study's levels are settled.", "At a charge of +2, one H atom nearby moves 1.1 Å, and then has 1 P at 1.39 Å, while 3 other H atoms move 0.6 to 0.9 Å. At a charge of 0, its nearest P (at first 1.51 Å away) moves about 0.5 Å inwards, and its nearest Be (at first 1.61 Å away) moves about 0.05 Å outwards. At a charge of −2, one H atom nearby moves 2.1 Å towards the site, and then has 1 P at 1.50 Å, while one other H atom moves 1.1 Å.", "At a charge of +2, DD-RSH-CAM leaves a force of 1.2 eV/Å, net of any in the perfect cell, on an atom, so that state might gain up to some tenths of an eV by relaxing.", "At a charge of +1 at least one starting structure didn't settle, or rearranged the whole cell, and is left out.", "The remaining notes are on the crystal's structure and ground state.", "Its volume ends 6% smaller than in the measured structure from which it began. The calculation leaves out thermal and zero-point expansion."]}, "run_times": {"this_property": ["Our DFT code, r²SCAN DFPT permittivity and Born charges with their ground state (44 atoms, 32 k-points, further k-points of its own for the field's response): 13 s on 16 vCPUs (AMD EPYC).", "Our DFT code, RPA@r²SCAN dielectric matrix at one q-point with its ground state (44 atoms, 4 k-points, 1,983 empty bands, 150 eV screening cutoff): 3.0 min on 16 vCPUs (Intel Xeon).", "Our DFT code, DD-RSH-CAM single point (44 atoms, 16 k-points): 1.7 min on 16 vCPUs (Intel Xeon).", "Our DFT code, r²SCAN single point (44 atoms, 32 k-points): 18 s on 4 vCPUs (AMD EPYC).", "Our DFT code, r²SCAN single point (44 atoms, 98 k-points): 16 s on 16 vCPUs (AMD EPYC).", "Our DFT code, r²SCAN single point with band energies (44 atoms, 32 k-points, bands at 26 k-points): 21 s on 16 vCPUs (AMD EPYC).", "Our DFT code, r²SCAN single point with band energies (44 atoms, 32 k-points, bands at 3 k-points): 21 s on 4 vCPUs (AMD EPYC).", "Our DFT code, HSE06 single point (44 atoms, 16 k-points): 65 s on 16 vCPUs (Intel Xeon).", "Our DFT code, r²SCAN single point with band energies (44 atoms, 36 k-points, bands at 4 k-points): 23 s on 4 vCPUs (Intel Xeon).", "Our DFT code, r²SCAN DFPT Γ-point phonons, permittivity and Born charges with their ground state (44 atoms, 32 k-points, further k-points of its own for the field's response): 2.6 min on 16 vCPUs (Intel Xeon).", "pydefect, finite-size charge corrections, 19 runs: 2 to 4 s each on 4 vCPUs, summing to 49 s.", "Its runs, timed or not, include those on the perfect crystal, and the semilocal search for the defect's structures."]}}